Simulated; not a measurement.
{"formula": "SnO2", "space_group": "Pbcn", "property": "point defect", "of": {"defect": "Hf on Sn's site"}, "method": {"name": "HSE06 supercell at one k-point, with the atoms held where r²SCAN left them after a search in PBEsol, and corrected for its size", "program": "VASP 6.6.1, with our DFT code for the band gap and the permittivities, and pydefect 0.10.1 for the correction"}, "notes": ["Charges from +2 to −2 were calculated, in a supercell of 96 atoms whose images lie 11.1 Å apart. There, at one mean-value k-point, away from Γ, VASP relaxed 17 defect structures with PBEsol, and then, with r²SCAN, the best at each charge that the defect held. A relaxation stops, often at its first step in the second functional, once it is predicted to gain under 4 meV more in the first or 8 meV in the second, and that gain is counted. One that runs out of steps may have up to 50 meV left. The size correction (after Kumagai and Oba) uses a static permittivity of 11.4 to 12.0 by axis.", "An electron that might trap itself beside it wasn't sought.", "The remaining notes are on the crystal's structure and ground state.", "The gap of an oxide of Zn, Cd, In or tetravalent Sn in r²SCAN is often half the real one."], "caution": "Some of these results are doubtful; see the notes after them.", "structure": {"cell": {"a": 4.731, "b": 5.745, "c": 5.239}, "sites": [["Sn", "4c", 0, 0.1651, 0.25], ["O", "8d", 0.2298, 0.1077, 0.5789]], "relaxed_in": "r²SCAN", "starting_structure": "a calculated one from the Open Quantum Materials Database"}, "values": {"stable_charges": null, "transition_levels": null}, "ground_state": {"method": "r²SCAN", "program": "our DFT code", "energy_above_hull_meV_per_atom": 17, "magnetic_order": "none"}, "notes_on_the_results": {"notes": ["VASP then ran HSE06 on four of the defect's structures and on the perfect cell, with the atoms held. Those are the states that were stable in r²SCAN or might become so, with any other spin that lay lowest in PBEsol but that neither of the two could hold, and the hybrid hasn't tested any other charge. The valence-band top is the perfect cell's highest level, moved by r²SCAN's step from its k-point to the true top, and the gap of 3.1 eV is HSE06's by our DFT code. These values leave out spin–orbit coupling, which hardly changes the ground state's gap.", "Its levels in HSE06 aren't settled, since the study in r²SCAN, with self-interaction taken out, traps a hole on it, and the hybrid binds it less than that study does, and by under 0.6 eV if at all, on a structure from that study.", "Counting from the valence-band top, the study from r²SCAN's energies, in the same gap, has (+1/0) at 0.80 eV. That study's energy at a charge of +1 isn't plain r²SCAN's, whose self-interaction tends to spread a carrier. The trapped hole's energy is taken from its orbital, as calculated in the same structure without that carrier. Not all of that study's levels are settled.", "These further numbers aren't settled. By HSE06's own states, at +2, +1 and 0, (+1/0) lies 0.49 eV above the valence-band top.", "The remaining notes are on the crystal's structure and ground state.", "The crystal lies 17 meV per atom above another structure of this formula, one from the Materials Project in space group P4_2/mnm."], "on_the_method": {"known_error": "This sort of defect wasn't checked systematically, but donors' levels deeper than 0.1 eV were 0.3 eV from measured ones on average, and anion vacancies' 0.5 eV."}}, "run_times": {"this_property": ["Our DFT code, r²SCAN single point (12 atoms, 72 k-points): 7 s on 4 vCPUs (Intel Xeon Platinum 8488C).", "Our DFT code, HSE06 single point with band energies (12 atoms, 64 k-points, bands at 2 k-points): 21 s on 16 vCPUs (Intel Xeon 6975P-C).", "Our DFT code, r²SCAN single point with band energies (12 atoms, 128 k-points, bands at 4 k-points): 5 s on 4 vCPUs (AMD EPYC).", "Our DFT code, r²SCAN DFPT Γ-point phonons, permittivity and Born charges with their ground state (12 atoms, 120 k-points, further k-points of its own for the field's response): 2.6 min on 4 vCPUs (Intel Xeon 6975P-C).", "pydefect, finite-size charge corrections, 23 runs: 2 to 4 s each on 4 vCPUs (Intel Xeon), summing to 62 s.", "Its runs, timed or not, include those on the perfect crystal, and the semilocal search for the defect's structures."]}}